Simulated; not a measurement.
{"formula": "TlSnVF6", "space_group": "P1", "property": "effective masses", "method": {"name": "r²SCAN+U without spin–orbit coupling or phonons, as the bare bands' conductivity masses, averaged over each edge's carriers at 300 K", "program": "The DFT code and BoltzTraP2 26.3.1"}, "notes": ["A carrier's mass is the harmonic mean over directions.", "The distance to the next band is the least at one k-point, among the states within 0.1 eV of the edge.", "A density-of-states mass is that of one band with both spins which would hold as many carriers.", "The moments are held in their order, which a real crystal may have lost at 300 K. Another order, even of nearly the same energy, can halve or double a heavy mass.", "Values are capped at 50 mₑ. A heavier mass is only rough, and the interpolation's noise can make it far too light.", "These masses can depend strongly on the U, and with the same U two codes differed by a quarter in one of our tests. Real carriers in such a crystal may hop as small polarons, which are left out.", "Coordinates of k are in the reciprocal axes of the conventional cell.", "The remaining notes are on the crystal's structure and ground state.", "In our tests on five chlorides and bromides, the gap in r²SCAN with a U was up to 1.5 eV too narrow. We have tested no fluoride, whose gap may be several eV too narrow.", "r²SCAN+U can choose the wrong magnetic order, or give one to a crystal that really has none."], "caution": "Some of these results are doubtful; see the notes after them.", "structure": {"cell": {"a": 5.052, "b": 5.766, "c": 5.699, "alpha": 116.87, "beta": 89.54, "gamma": 90.41}, "sites": [["Tl", "1a", 0, 0, 0], ["Sn", "1a", 0.4955, 0.3336, 0.6454], ["V", "1a", 0.596, 0.669, 0.3522], ["F", "1a", 0.334, 0.8214, 0.2425], ["F", "1a", 0.4307, 0.7838, 0.6924], ["F", "1a", 0.4137, 0.3285, 0.2529], ["F", "1a", 0.7825, 0.0162, 0.4874], ["F", "1a", 0.7806, 0.5294, 0.0216], ["F", "1a", 0.8263, 0.5013, 0.5147]], "relaxed_in": "r²SCAN+U (U = 1 eV on V)", "starting_structure": "a calculated one from the Alexandria database"}, "values": {"electron_mass_mₑ": 29, "electron_masses_by_direction_mₑ": {"along c": 11, "at 2° from the normal to the ac plane": "over 50", "at 2° from a": "over 50"}, "electron_density_of_states_mass_mₑ": 13, "effective_density_of_conduction_states_at_300_K_per_cm3": 1.1e+21, "conduction_bottom_at": "Γ", "distance_to_the_next_conduction_band_of_its_spin_eV": 1.12, "distance_to_the_conduction_bottom_of_the_other_spin_eV": 1.22, "hole_mass_mₑ": 14, "hole_masses_by_direction_mₑ": {"at 6° from [01−1]": 6.3, "at 3° from [011]": 19, "at 6° from a": "over 50"}, "hole_density_of_states_mass_mₑ": 10, "effective_density_of_valence_states_at_300_K_per_cm3": 8.1e+20, "valence_top_at": "near k = (0.36, −0.39, 0.52)", "distance_to_the_next_valence_band_of_its_spin_eV": 0.04, "distance_to_the_valence_top_of_the_other_spin_eV": 1.26}, "ground_state": {"method": "r²SCAN+U", "program": "dft", "energy_above_hull_meV_per_atom": 42, "magnetic_order": "ferromagnetic", "kind_of_order_is_decided_in_this_method": false}, "notes_on_the_results": {"notes": ["Electrons, whose edge lies at Γ: 11.1 mₑ along c, 95 at 2° from the normal to the ac plane and 300 at 2° from a, with a harmonic mean of 28.8. Their density-of-states mass, that of one band with both spins which would hold as many carriers as all their valleys do, is 12.8 mₑ. At the edge's own wavevector, the next band of its spin lies 2.01 eV higher. Among the states within 0.1 eV of the edge, that vertical distance falls to about 1.12 eV. The other spin's edge lies about 1.22 eV higher.", "Holes, whose edge lies at a point near k = (0.36, −0.39, 0.52): 6.27 mₑ at 6° from [01−1], 19.2 at 3° from [011] and 100 at 6° from a, with a harmonic mean of 13.5. Their density-of-states mass, that of one band with both spins which would hold as many carriers as all their valleys do, is 10.1 mₑ. At the edge's own wavevector, the next band of its spin lies 0.15 eV lower. Among the states within 0.1 eV of the edge, that vertical distance falls to about 0.04 eV. The other spin's edge lies about 1.26 eV lower.", "The gap of these bands, 1.83 eV, is well under HSE06's, 3.47, but HSE06 can overstate the gaps of such compounds, so either may be the nearer.", "The remaining notes are on the crystal's structure and ground state.", "The crystal's relaxation moved far from the starting structure.", "The magnetic order is undecided, since the lowest states are too close to rank with confidence.", "The gap depends on the order: in r²SCAN+U and on the same k-points, another state, with opposed spins and no net moment, has a gap that is 0.06 eV wider."], "on_the_method": {"known_error": "We have no test on magnets or on bands as narrow as its electrons' and holes', whose masses depend strongly on the functional and the U, and whose real carriers often hop as small polarons."}}, "run_times": {"this_property": ["r²SCAN+U single point with band energies, 5 runs (9 atoms, 288 k-points, spin-polarised): from 22 s (bands at 1 k-point) to 92 s (bands at 320 k-points) on 16 vCPUs (Intel Xeon), summing to 4.9 min.", "BoltzTraP2, band interpolation and Boltzmann transport (9 atoms, 3 bands, 435 irreducible k-points): 5 s on 4 vCPUs (AMD EPYC).", "Together these used 79 vCPU-minutes."]}}